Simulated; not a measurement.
{"formula": "LaY2Pd4Ga2", "space_group": "C2/m", "property": "Bader charges", "method": {"name": "r²SCAN, with Bader's analysis of the density", "program": "our DFT code", "known_error": "In our tests on over 100 crystals, our DFT code's and VASP's mean charges of an element differed by 0.01 e in the median, and by about 0.3 e at most, in perchlorates, where our DFT code's match a calculation with all the electrons."}, "notes": ["Sites are numbered by element in the order of the structure's list, and are given only where an element's atoms differ by 0.05 e or more.", "A Bader charge is not an oxidation state: in a salt it's usually smaller, and in an alloy it also counts how the atoms share the space.", "Our own script averages the atoms' charges, and gives any maximum of the density on a bond between two like atoms of a non-metal or metalloid to those atoms.", "Electrons between the atoms, as in an electride, count as an atom's unless the density has a maximum there."], "structure": {"cell": {"a": 10.163, "b": 4.353, "c": 8.553, "beta": 97.46}, "sites": [["La", "2a", 0, 0, 0], ["Y", "4i", 0.3767, 0, 0.6122], ["Pd", "4i", 0.0886, 0, 0.6328], ["Pd", "4i", 0.2801, 0, 0.9095], ["Ga", "4i", 0.3155, 0, 0.2252]], "relaxed_in": "r²SCAN", "starting_structure": "a calculated one from the Open Quantum Materials Database"}, "values": {"mean_charges_e": {"La": 1.55, "Y": 1.66, "Pd": -1.14, "Ga": -0.16}, "charges_of_unlike_sites_e": {"Pd1": -1.3, "Pd2": -0.98}, "mean_basin_volumes_Å3": {"La": 22.4, "Y": 16.5, "Pd": 23.3, "Ga": 19.4}}, "ground_state": {"method": "r²SCAN", "program": "our DFT code", "energy_above_hull_meV_per_atom": 48, "magnetic_order": "none"}, "run_times": {"this_property": ["Our DFT code, r²SCAN single point with Bader charges (9 atoms, 480 k-points): 14 s on 16 vCPUs (AMD EPYC)."]}}